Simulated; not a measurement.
{"property": "core-level binding energies and their shifts (XPS)", "surface": "hydroxylated monoclinic HfO₂(-111), with 2.3 terminal OH and 2.3 bridging OH per nm²", "species": "What this step leaves on the surface.", "step": "Surface group's replacement, on hydroxylated monoclinic HfO₂(-111), with 2.3 terminal OH and 2.3 bridging OH per nm²: CF₃COOH replaces a surface OH with O₂CCF₃, releasing H₂O", "equation": "OH* + CF₃COOH → O₂CCF₃* + H₂O", "notation": "A star marks what is bound to the surface.", "molecules": ["CF₃COOH, trifluoroacetic acid", "H₂O, water"], "structure_from": "r²SCAN+rVV10 in our DFT code relaxed it, after a search with a learned potential. In that functional the step's energy is -1.24 eV, where a negative one is downhill. That doesn't show that the step occurs, and the product may have lower forms.", "series": ["Core levels after a step on several surfaces: CF₃COOH replaces a surface OH with O₂CCF₃, releasing H₂O, changing the surface", "Core levels after a step on hydroxylated monoclinic HfO₂(-111), with 2.3 terminal OH and 2.3 bridging OH per nm²: HY replaces a surface OH with Y, releasing H₂O, changing the molecule HY"], "slab": "The slab was cut from the bulk crystal, with 3 trilayers, of which the lowest is held. Water was split on it, at places that were sought with the learned potential PET-MAD and ranked in r²SCAN+rVV10. Its back has the same ending, which is held too. Here its cell has 79 O, 36 Hf, 11 H, 2 C and 3 F in all, on 1.31 nm², which makes 0.76 of the added species per nm². A terminal OH can lean over to bridge two Hf at almost no change of energy, so an adsorbate can move it. On the like face of ZrO₂ every OH is bridging.", "definition": "A binding energy is the energy that takes one electron out of that atom's core shell, with the other electrons relaxed and the nuclei held, as in the main line of an X-ray photoelectron spectrum (XPS). It counts from the clean face's vacuum level, with the substrate's own lines held where they are on the clean face, as spectra are aligned in practice. A measured spectrum counts from the sample's Fermi level, and so lies several eV lower, so it's the distances between the lines here, the substrate's included, that compare with one. A shift is this line less the other, so that a positive one is a higher binding energy. Its initial-state part is the change in the depth of the shell's Kohn–Sham level without a hole, and its final-state part is the rest, which is negative where the hole is better screened. Satellites, multiplets and vibrations are left out.", "method": "Plane-wave PAW DFT in VASP 6.6.1, in r²SCAN, HSE06 and PBEsol, all on that one structure, with a cutoff of 450 eV, real-space projectors, Gaussian smearing of 0.05 eV, the Γ point, and the Coulomb kernel cut off across the vacuum. The PAW files are O, Hf_sv_GW, H, C and F. Each energy is the difference of two self-consistent total energies, with and without the hole (ΔSCF). The hole is spherical and has no spin, and the rest of the core is frozen. The runs have no spin. The electron leaves the slab. Our own classical correction turns the thin slab, with a hole in every cell, into a thick solid with one hole. It treats the hole as a charge in a layered dielectric (after Komsa and Pasquarello, Phys. Rev. Lett. 110, 095505, 2013), whose permittivity is the slab's own answer to a field in r²SCAN. With a hole the bands' fillings are held, with few or no empty bands, so VASP's warnings of too few bands and of their order are expected. The energy is minimised until a step gains under 3 meV, or for at most 16 steps (twice, if those still gain over 30), in PBEsol from the ground state's orbitals, and then in each other functional from the last one's. That aims at the state which grows out of the ground state, though where the hole pulls an empty level down, electrons can drift into it. Charges are Bader's, from critic2, and count the hole's own. They're only a rough guide to a shift, since a hole makes its atom's basin swell, and the border between two atoms of one element moves easily. So a species' gain of Bader electrons overstates what the hole draws from the slab, most of all where its atom is bonded to the surface. A bond here is a distance within about 0.4 Å of the sum of two covalent radii.", "scale": "The calculation gives only differences, so each functional is made to match one measured line of each element, which no shift depends on: O 1s at 539.9 eV in H2O gas (as given by Ozaki et al., 2016); F 1s at 694.31 eV in HF gas (as given by Beach, 1985); C 1s at 290.84 eV in CH4 gas (as given by Wang and Chong, 2025); Hf 4f7/2 at 14.2 eV from the Fermi level in hafnium (as given by the X-Ray Data Booklet), with HSE06 made to match r²SCAN on HfCl4 gas instead. ", "known_errors": "Our lab check was on OH, water and small molecules on oxides, half of them on TiO₂. r²SCAN missed 14 measured shifts between two lines of one element in one sample by 0.30 eV on average, or 11% of their mean size (HSE06 by 0.31 eV and PBEsol by 0.29 eV), and by 1.1 at most, and had the right sign in 14 of the 14 of 0.2 eV or more. It missed 4 distances between lines of unlike elements by 0.34 eV on average, or 0.16% (HSE06 by 0.26 eV and PBEsol by 0.53 eV), and by 0.5 at most. That met our own marks. It had no case like this one, with such a species on this sort of substrate, so these values' errors may be larger. A transition metal's own line in a compound is less sure: r²SCAN missed 6 measured shifts of Ti, Cr, Fe and Co between gases by 0.45 eV on average, or 18% (HSE06 by 0.30 eV). The scale of Hf is set in a metallic crystal, and carries over to other materials less well. On such scales r²SCAN's binding energies of gases were off from measurements by -0.1 to +0.1 eV for Sn, -1.2 to -0.3 eV for Ti, -1.1 to -0.3 eV for Cr, +0.3 to +0.4 eV for Fe and +0.2 to +0.9 eV for Co (at most 0.3%), and no other element was tested. A distance between such a line and another element's has that error too, and shifts between like compounds should be surer. On the molecules by which we chose the PAW files, r²SCAN's shifts differed on average from those of all-electron PySCF, whose whole core relaxes, by 0.03 eV for O (2%; 8 molecules; 0.05 eV in the final-state part alone), 0.03 eV for F (3%; 8 molecules; 0.01 eV in the final-state part alone), 0.05 eV for C (1%; 10 molecules; 0.03 eV in the final-state part alone) and 0.04 eV for Hf (2%; 3 molecules; 0.25 eV in the final-state part alone). In tests on a few insulators and semiconductors, a line moved by 0.03 eV on average and 0.16 at most with the holes twice as far apart, at the same coverage (21 holes, in PBEsol); by 0.03 eV on average and 0.10 at most with a thicker slab (9 holes, in PBEsol); by 0.01 eV on average and 0.08 at most with a finer k-mesh (15 holes, in PBEsol); by 0.03 eV on average and 0.13 at most with a cutoff of 600 eV and exact projectors (9 holes, in r²SCAN). Between our thin slabs of one compound, the distance of the substrate's own lines from each other varies by up to about 0.4 eV (0.7 in SrTiO₃). No shift of a surface species from a free molecule was checked against measurements, and such a one also has the error of the face's vacuum level. The lines are for this coverage, and include the field of the species in the other cells. In three PBEsol tests outside metals, a quarter of the coverage moved a line by 0.14 to 0.37 eV, or 14 to 27% of the species' change to the vacuum level. A line also depends on its structure: bonds 0.02 Å shorter moved one molecule's Hf 4f by 0.22 eV.", "substrate": {"about": "Its own lines are of a hole on one atom near the clean slab's middle, which is only 5 Å under its outermost atoms, moved by their initial-state shifts to the mean of that element's atoms there.", "binding_energy_eV": {"Hf 4f7/2": {"r²SCAN": 21.33, "HSE06": 21.31, "PBEsol": 20.97}, "O 1s": {"r²SCAN": 535.2, "HSE06": 535.2, "PBEsol": 535.35}}, "standard_deviation_of_those_atoms'_levels_in_r²SCAN_eV": {"Hf": 0.05, "O": 0.21}, "electronic_permittivity_in_the_slab's_middle_in_r²SCAN": 4.5, "change_of_the_vacuum_level_from_the_clean_face's_in_r²SCAN_eV": 0.26}, "lines": [{"line": "O 1s", "atom": "O1", "which_is": "O in C2F3O2, bonded to C, and to Hf of the surface", "atoms_like_it_with_itself": 2, "bond_lengths_ang": {"C": [1.26], "surface Hf": [2.19]}, "height_over_the_clean_face's_outermost_heavy_atom_ang": 0.1, "binding_energy_eV": {"r²SCAN": 537.64, "HSE06": 537.64, "PBEsol": 537.61}, "shifts": [{"from": "the substrate's own line", "eV": {"r²SCAN": 2.44, "HSE06": 2.44, "PBEsol": 2.26}, "initial-state_part_in_r²SCAN_eV": 1.33, "final-state_part_in_r²SCAN_eV": 1.11}, {"from": "free CF3COOH's O bonded to C", "eV": {"r²SCAN": -1.82, "HSE06": -1.86, "PBEsol": -1.87}, "initial-state_part_in_r²SCAN_eV": 0.07, "final-state_part_in_r²SCAN_eV": -1.89}], "in_r²SCAN": {"bader_charge_without_and_with_the_hole_e": [-1.24, -0.72], "species'_gain_of_bader_electrons_with_the_hole": 0.19, "correction_for_the_hole's_images_already_included_eV": 2.57}}, {"line": "F 1s", "atom": "F2", "which_is": "F in C2F3O2, bonded to C", "atoms_like_it_with_itself": 3, "bond_lengths_ang": {"C": [1.33]}, "height_over_the_clean_face's_outermost_heavy_atom_ang": 2.9, "binding_energy_eV": {"r²SCAN": 693.46, "HSE06": 693.52, "PBEsol": 693.38}, "shifts": [{"from": "free CF3COOH's F bonded to C", "eV": {"r²SCAN": -1.12, "HSE06": -1.1, "PBEsol": -1.16}, "initial-state_part_in_r²SCAN_eV": -0.25, "final-state_part_in_r²SCAN_eV": -0.87}], "in_r²SCAN": {"bader_charge_without_and_with_the_hole_e": [-0.67, 0.07], "species'_gain_of_bader_electrons_with_the_hole": 0.11, "correction_for_the_hole's_images_already_included_eV": 3.0}}, {"line": "C 1s", "atom": "C3", "which_is": "C in C2F3O2, bonded to 2 O and C", "atoms_like_it_with_itself": 1, "bond_lengths_ang": {"O": [1.24, 1.26], "C": [1.55]}, "height_over_the_clean_face's_outermost_heavy_atom_ang": 0.8, "doubt": "Its energy was slow to settle, probably as electrons drifted into a level that the hole pulls down. So every functional's value may include some or all of that transfer, and a measured line may be split, or lie higher. ", "binding_energy_eV": {"r²SCAN": 294.23, "HSE06": 294.62, "PBEsol": 293.99}, "shifts": [{"from": "free CF3COOH's C bonded to 2 O and C", "eV": {"r²SCAN": -2.17, "HSE06": -2.03, "PBEsol": -2.25}, "initial-state_part_in_r²SCAN_eV": -0.14, "final-state_part_in_r²SCAN_eV": -2.03}], "in_r²SCAN": {"bader_charge_without_and_with_the_hole_e": [1.77, 0.58], "species'_gain_of_bader_electrons_with_the_hole": 0.32, "correction_for_the_hole's_images_already_included_eV": 2.59}}, {"line": "C 1s", "atom": "C4", "which_is": "C in C2F3O2, bonded to 3 F and C", "atoms_like_it_with_itself": 1, "bond_lengths_ang": {"F": [1.33, 1.33, 1.35], "C": [1.55]}, "height_over_the_clean_face's_outermost_heavy_atom_ang": 2.3, "binding_energy_eV": {"r²SCAN": 297.62, "HSE06": 297.91, "PBEsol": 297.37}, "shifts": [{"from": "free CF3COOH's C bonded to 3 F and C", "eV": {"r²SCAN": -1.52, "HSE06": -1.47, "PBEsol": -1.55}, "initial-state_part_in_r²SCAN_eV": -0.36, "final-state_part_in_r²SCAN_eV": -1.16}], "in_r²SCAN": {"bader_charge_without_and_with_the_hole_e": [1.89, 0.94], "species'_gain_of_bader_electrons_with_the_hole": 0.14, "correction_for_the_hole's_images_already_included_eV": 2.91}}, {"line": "Hf 4f7/2", "atom": "Hf5", "which_is": "surface Hf bonded to 6 O, and to O of the species", "atoms_like_it_with_itself": 2, "bond_lengths_ang": {"O": [2.06, 2.1, 2.14, 2.15, 2.18, 2.26], "species O": [2.24]}, "height_over_the_clean_face's_outermost_heavy_atom_ang": -1.8, "binding_energy_eV": {"r²SCAN": 21.45, "HSE06": 21.45, "PBEsol": 21.09}, "shifts": [{"from": "the substrate's own line", "eV": {"r²SCAN": 0.12, "HSE06": 0.14, "PBEsol": 0.11}, "initial-state_part_in_r²SCAN_eV": 0.04, "final-state_part_in_r²SCAN_eV": 0.08}], "in_r²SCAN": {"bader_charge_without_and_with_the_hole_e": [2.67, 2.81], "correction_for_the_hole's_images_already_included_eV": 2.28}}], "agreement_of_the_functionals": {"shifts_whose_sign_they_agree_on": 6, "shifts_whose_sign_they_disagree_on": 0, "their_mean_span": "0.10 eV, or 7% of the shifts' mean size"}, "clean_face's_top_atoms'_binding_energies_in_r²SCAN_eV": ["O bonded to H and Hf, 0.0 Å deep: 535.96", "Hf bonded to 7 O, 1.9 Å deep: 21.28", "Hf bonded to 7 O, 2.2 Å deep: 21.59", "O bonded to H and 2 Hf, 0.6 Å deep: 536.22", "O bonded to 3 Hf, 1.3 Å deep: 534.75", "O bonded to 3 Hf, 1.2 Å deep: 535.15", "Hf bonded to 6 O, 1.9 Å deep: 21.52", "O bonded to 4 Hf, 2.8 Å deep: 535.51", "O bonded to 3 Hf, 2.0 Å deep: 534.75", "O bonded to 3 Hf, 1.7 Å deep: 535.11", "O bonded to 3 Hf, 3.2 Å deep: 535.19"], "structure": {"about": "In Å, with z along the outward normal. The atoms with lines are numbered, and the rest of the species and the slab's nearest atoms follow.", "cell_ang": [[11.87, 0.0, 0.0], [-4.945, 11.033, 0.0], [0.0, 0.0, 24.0]], "atoms": ["O1 0.00 0.00 0.00", "F2 -1.84 0.99 2.80", "C3 -1.01 0.43 0.63", "C4 -0.86 0.35 2.16", "Hf5 -2.80 1.01 -1.93", "O -2.09 0.85 0.19", "F -0.90 -0.95 2.52", "F 0.31 0.85 2.56", "O -2.77 0.73 -3.97", "O -0.79 1.60 -2.11", "O -4.05 -0.61 -1.29", "O -3.23 3.06 -1.48", "O -1.65 -0.84 -2.02", "Hf 0.30 -0.23 -2.16", "O -4.87 1.44 -2.73", "O 2.29 -0.64 -1.45", "H -0.79 -2.78 -0.07", "H -4.79 2.73 0.44", "Hf -4.52 1.57 -4.83", "Hf -5.82 -0.54 -2.34", "Hf -2.96 -2.42 -1.82", "Hf -5.30 3.39 -2.05", "O -1.29 -3.26 -0.73"]}, "run_times": ["the ground state of a slab in VASP, in PBEsol and then r²SCAN and then HSE06, with its answer to a field (131 atoms): 4,371 s on 16 vCPUs (AMD EPYC).", "a core hole of a slab in VASP, in PBEsol and then r²SCAN and then HSE06, 5 runs (131 atoms): 1,740 to 2,733 s each on 16 vCPUs (AMD EPYC, Intel Xeon)."]}